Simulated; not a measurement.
{"material": "amorphous AlLaO₃ on 4H-SiC", "family": "amorphous insulators on GaN and silicon carbide", "design": {"channel": "4H-SiC", "host": "La", "guest": "Al", "share": 0.5, "nitrogen": 0}, "what": "one periodic stack of amorphous AlLaO₃ and 4H-SiC(0001), with two interfaces", "formula": "Al20La20C120H24O72Si120", "method": "Quenched from the melt with the learned potential PET-MAD, and partly relaxed in r²SCAN with the channel's inner planes held. The barriers use this stack's line-up, HSE06 edges for the channel, and dielectric-dependent PBE0 edges for the vibrating glass. The channel is two mirrored halves, whose backs are capped with hydrogen and face each other across a gap.", "check_against_measurements": {"summary": "Barriers for holes were compared with 18 photoemission values from three groups, mostly of simple oxides on GaN. A change of insulator within one group's values was 0.63 eV off, against 1.03 eV for predicting no change, but among the metal oxides alone it was hardly better than predicting no change. Barriers for electrons failed the same check (1.6 eV off, no better than no change), and oxynitrides, the interface's own dipole and the other properties are unchecked.", "properties": {"barrier for holes": {"bar": "missed, with an error in a change of 0.63 eV, where 0.5 was allowed and predicting no change gives 1.03", "least_change_taken_as_resolved": "0.65 eV"}}, "failed": {"barrier for electrons": "an error in a change of 1.63 eV, against a bar of 0.50 and 1.60 for predicting no change"}}, "caveats": ["The hybrid's gaps of these glasses can miss those of real films by about 2 eV either way. Silica's is 9.9 eV against a measured 8.9 (Afanas'ev and Stesmans, 2000), and MgO's barriers on GaN are 2.3 eV for holes and 0.1 for electrons, against a measured 1.2 and 2.8 (Supardan and colleagues, 2019)."], "caution": "Some of these results are doubtful; see the notes after them.", "against_photoemission": "This very pair wasn't compared. In the check's Al₂O₃ on 4H-SiC, the insulator's conduction edge over the channel's valence edge is 0.82 eV below one group's measured value, and the barrier for holes is 0.71 eV above one group's measured value. In the check's Al₂Hf₂O₇ on 4H-SiC, the insulator's conduction edge over the channel's valence edge is 0.24 eV below one group's measured value, and the barrier for holes is 1.01 eV above one group's measured value. This design may miss by another amount.", "quench_ps": 13.8, "barriers_ev": {"electrons": 0.909, "holes": 2.102}, "r2scan_gap_at_one_k_point_ev": 2.866, "largest_force_left_ev_angstrom": 0.118, "structure_from_learned_potential": {"lattice_angstrom": [[9.228, 5.328, 0.0], [-9.228, 5.328, 0.0], [0.0, 0.0, 45.647]], "sites_fractional": [["Si", 0.0013, 0.5012, 0.6018], ["Si", 0.1636, 0.8315, 0.5989], ["Si", 0.9932, 0.002, 0.5986], ["Si", 0.1672, 0.3383, 0.602], ["Si", 0.3355, 0.6677, 0.6002], ["Si", 0.3256, 0.1633, 0.6017], ["Si", 0.4947, 0.4977, 0.6026], ["Si", 0.6636, 0.8353, 0.5981], ["Si", 0.4973, 0.0008, 0.598], ["Si", 0.6637, 0.333, 0.601], ["Si", 0.8323, 0.6693, 0.602], ["Si", 0.8317, 0.1688, 0.6006], ["C", 0.1662, 0.6662, 0.5868], ["C", 0.33, 0.0007, 0.5865], ["C", 0.1643, 0.1697, 0.5872], ["C", 0.3328, 0.5003, 0.5867], ["C", 0.4973, 0.8338, 0.5853], ["C", 0.4947, 0.331, 0.5882], ["C", 0.6636, 0.6654, 0.5879], ["C", 0.8294, 0.0025, 0.5855], ["C", 0.666, 0.1686, 0.5862], ["C", 0.8335, 0.5017, 0.5883], ["C", 0.997, 0.8341, 0.5863], ["C", 0.999, 0.3344, 0.5878], ["Si", 0.1663, 0.6661, 0.5453], ["Si", 0.3326, 0.0006, 0.5449], ["Si", 0.1669, 0.168, 0.5455], ["Si", 0.3334, 0.4997, 0.5455], ["Si", 0.4992, 0.8329, 0.5445], ["Si", 0.4985, 0.3327, 0.5459], ["Si", 0.6659, 0.6658, 0.5457], ["Si", 0.8328, 0.0008, 0.5446], ["Si", 0.6671, 0.1674, 0.545], ["Si", 0.8337, 0.5005, 0.546], ["Si", 0.9991, 0.8329, 0.545], ["Si", 0.9999, 0.3336, 0.5457], ["C", 0.1667, 0.5, 0.5315], ["C", 0.3333, 0.8333, 0.5315], ["C", 0.1667, 1.0, 0.5315], ["C", 0.3333, 0.3333, 0.5315], ["C", 0.5, 0.6667, 0.5315], ["C", 0.5, 0.1667, 0.5315], ["C", 0.6667, 0.5, 0.5315], ["C", 0.8333, 0.8333, 0.5315], ["C", 0.6667, 1.0, 0.5315], ["C", 0.8333, 0.3333, 0.5315], ["C", 0.0, 0.6667, 0.5315], ["C", 0.0, 0.1667, 0.5315], ["Si", 0.1667, 0.5, 0.49], ["Si", 0.3333, 0.8333, 0.49], ["Si", 0.1667, 1.0, 0.49], ["Si", 0.3333, 0.3333, 0.49], ["Si", 0.5, 0.6667, 0.49], ["Si", 0.5, 0.1667, 0.49], ["Si", 0.6667, 0.5, 0.49], ["Si", 0.8333, 0.8333, 0.49], ["Si", 0.6667, 1.0, 0.49], ["Si", 0.8333, 0.3333, 0.49], ["Si", 0.0, 0.6667, 0.49], ["Si", 0.0, 0.1667, 0.49], ["C", 0.1667, 0.6667, 0.4762], ["C", 0.3333, 0.0, 0.4762], ["C", 0.1667, 0.1667, 0.4762], ["C", 0.3333, 0.5, 0.4762], ["C", 0.5, 0.8333, 0.4762], ["C", 0.5, 0.3333, 0.4762], ["C", 0.6667, 0.6667, 0.4762], ["C", 0.8333, 0.0, 0.4762], ["C", 0.6667, 0.1667, 0.4762], ["C", 0.8333, 0.5, 0.4762], ["C", 0.0, 0.8333, 0.4762], ["C", 0.0, 0.3333, 0.4762], ["Si", 0.1667, 0.6667, 0.4349], ["Si", 0.3333, 0.0, 0.4349], ["Si", 0.1667, 0.1667, 0.4349], ["Si", 0.3333, 0.5, 0.4349], ["Si", 0.5, 0.8333, 0.4349], ["Si", 0.5, 0.3333, 0.4349], ["Si", 0.6667, 0.6667, 0.4349], ["Si", 0.8333, 0.0, 0.4349], ["Si", 0.6667, 0.1667, 0.4349], ["Si", 0.8333, 0.5, 0.4349], ["Si", 0.0, 0.8333, 0.4349], ["Si", 0.0, 0.3333, 0.4349], ["C", 1.0, 0.5, 0.4212], ["C", 0.1667, 0.8333, 0.4212], ["C", 0.0, 0.0, 0.4212], ["C", 0.1667, 0.3333, 0.4212], ["C", 0.3333, 0.6667, 0.4212], ["C", 0.3333, 0.1667, 0.4212], ["C", 0.5, 0.5, 0.4212], ["C", 0.6667, 0.8333, 0.4212], ["C", 0.5, 1.0, 0.4212], ["C", 0.6667, 0.3333, 0.4212], ["C", 0.8333, 0.6667, 0.4212], ["C", 0.8333, 0.1667, 0.4212], ["Si", 1.0, 0.5, 0.3797], ["Si", 0.1667, 0.8333, 0.3797], ["Si", 0.0, 0.0, 0.3797], ["Si", 0.1667, 0.3333, 0.3797], ["Si", 0.3333, 0.6667, 0.3797], ["Si", 0.3333, 0.1667, 0.3797], ["Si", 0.5, 0.5, 0.3797], ["Si", 0.6667, 0.8333, 0.3797], ["Si", 0.5, 1.0, 0.3797], ["Si", 0.6667, 0.3333, 0.3797], ["Si", 0.8333, 0.6667, 0.3797], ["Si", 0.8333, 0.1667, 0.3797], ["C", 0.1667, 0.6667, 0.3659], ["C", 0.3333, 0.0, 0.3659], ["C", 0.1667, 0.1667, 0.3659], ["C", 0.3333, 0.5, 0.3659], ["C", 0.5, 0.8333, 0.3659], ["C", 0.5, 0.3333, 0.3659], ["C", 0.6667, 0.6667, 0.3659], ["C", 0.8333, 0.0, 0.3659], ["C", 0.6667, 0.1667, 0.3659], ["C", 0.8333, 0.5, 0.3659], ["C", 0.0, 0.8333, 0.3659], ["C", 0.0, 0.3333, 0.3659], ["H", 0.1667, 0.6667, 0.3425], ["H", 0.3333, 0.0, 0.3425], ["H", 0.1667, 0.1667, 0.3425], ["H", 0.3333, 0.5, 0.3425], ["H", 0.5, 0.8333, 0.3425], ["H", 0.5, 0.3333, 0.3425], ["H", 0.6667, 0.6667, 0.3425], ["H", 0.8333, 0.0, 0.3425], ["H", 0.6667, 0.1667, 0.3425], ["H", 0.8333, 0.5, 0.3425], ["H", 0.0, 0.8333, 0.3425], ["H", 0.0, 0.3333, 0.3425], ["Si", 0.9931, 0.4933, 0.9988], ["Si", 0.1657, 0.8391, 0.0012], ["Si", 0.0004, 0.0042, 0.0034], ["Si", 0.17, 0.3375, 0.0022], ["Si", 0.3311, 0.6675, 0.9968], ["Si", 0.3328, 0.1675, 0.0021], ["Si", 0.4977, 0.5016, 0.9984], ["Si", 0.6689, 0.8335, 0.0005], ["Si", 0.5001, 0.9997, 0.9996], ["Si", 0.6602, 0.328, 0.9992], ["Si", 0.8299, 0.6681, 0.0001], ["Si", 0.8376, 0.1687, 0.9996], ["C", 0.1624, 0.666, 0.0116], ["C", 0.3354, 0.0011, 0.0147], ["C", 0.1673, 0.1682, 0.0152], ["C", 0.3347, 0.505, 0.0135], ["C", 0.4995, 0.8328, 0.0122], ["C", 0.499, 0.3351, 0.0136], ["C", 0.6646, 0.6661, 0.0139], ["C", 0.8329, 0.002, 0.0144], ["C", 0.6685, 0.1662, 0.0129], ["C", 0.8287, 0.4985, 0.0122], ["C", 0.9968, 0.8344, 0.0145], ["C", 0.0, 0.3339, 0.0143], ["Si", 0.1661, 0.666, 0.0543], ["Si", 0.3342, 0.0001, 0.0557], ["Si", 0.167, 0.167, 0.0562], ["Si", 0.3341, 0.5017, 0.0549], ["Si", 0.4994, 0.8327, 0.0545], ["Si", 0.5003, 0.3342, 0.0551], ["Si", 0.6659, 0.6661, 0.0552], ["Si", 0.8329, 0.0005, 0.0557], ["Si", 0.6671, 0.1666, 0.0549], ["Si", 0.8323, 0.4996, 0.0546], ["Si", 0.9991, 0.8331, 0.0558], ["Si", 0.9997, 0.3337, 0.0554], ["C", 0.1667, 0.5, 0.0688], ["C", 0.3333, 0.8333, 0.0688], ["C", 0.1667, 1.0, 0.0688], ["C", 0.3333, 0.3333, 0.0688], ["C", 0.5, 0.6667, 0.0688], ["C", 0.5, 0.1667, 0.0688], ["C", 0.6667, 0.5, 0.0688], ["C", 0.8333, 0.8333, 0.0688], ["C", 0.6667, 1.0, 0.0688], ["C", 0.8333, 0.3333, 0.0688], ["C", 0.0, 0.6667, 0.0688], ["C", 0.0, 0.1667, 0.0688], ["Si", 0.1667, 0.5, 0.1103], ["Si", 0.3333, 0.8333, 0.1103], ["Si", 0.1667, 1.0, 0.1103], ["Si", 0.3333, 0.3333, 0.1103], ["Si", 0.5, 0.6667, 0.1103], ["Si", 0.5, 0.1667, 0.1103], ["Si", 0.6667, 0.5, 0.1103], ["Si", 0.8333, 0.8333, 0.1103], ["Si", 0.6667, 1.0, 0.1103], ["Si", 0.8333, 0.3333, 0.1103], ["Si", 0.0, 0.6667, 0.1103], ["Si", 0.0, 0.1667, 0.1103], ["C", 0.1667, 0.6667, 0.1241], ["C", 0.3333, 0.0, 0.1241], ["C", 0.1667, 0.1667, 0.1241], ["C", 0.3333, 0.5, 0.1241], ["C", 0.5, 0.8333, 0.1241], ["C", 0.5, 0.3333, 0.1241], ["C", 0.6667, 0.6667, 0.1241], ["C", 0.8333, 0.0, 0.1241], ["C", 0.6667, 0.1667, 0.1241], ["C", 0.8333, 0.5, 0.1241], ["C", 0.0, 0.8333, 0.1241], ["C", 0.0, 0.3333, 0.1241], ["Si", 0.1667, 0.6667, 0.1655], ["Si", 0.3333, 0.0, 0.1655], ["Si", 0.1667, 0.1667, 0.1655], ["Si", 0.3333, 0.5, 0.1655], ["Si", 0.5, 0.8333, 0.1655], ["Si", 0.5, 0.3333, 0.1655], ["Si", 0.6667, 0.6667, 0.1655], ["Si", 0.8333, 0.0, 0.1655], ["Si", 0.6667, 0.1667, 0.1655], ["Si", 0.8333, 0.5, 0.1655], ["Si", 0.0, 0.8333, 0.1655], ["Si", 0.0, 0.3333, 0.1655], ["C", 1.0, 0.5, 0.1792], ["C", 0.1667, 0.8333, 0.1792], ["C", 0.0, 0.0, 0.1792], ["C", 0.1667, 0.3333, 0.1792], ["C", 0.3333, 0.6667, 0.1792], ["C", 0.3333, 0.1667, 0.1792], ["C", 0.5, 0.5, 0.1792], ["C", 0.6667, 0.8333, 0.1792], ["C", 0.5, 1.0, 0.1792], ["C", 0.6667, 0.3333, 0.1792], ["C", 0.8333, 0.6667, 0.1792], ["C", 0.8333, 0.1667, 0.1792], ["Si", 1.0, 0.5, 0.2206], ["Si", 0.1667, 0.8333, 0.2206], ["Si", 0.0, 0.0, 0.2206], ["Si", 0.1667, 0.3333, 0.2206], ["Si", 0.3333, 0.6667, 0.2206], ["Si", 0.3333, 0.1667, 0.2206], ["Si", 0.5, 0.5, 0.2206], ["Si", 0.6667, 0.8333, 0.2206], ["Si", 0.5, 1.0, 0.2206], ["Si", 0.6667, 0.3333, 0.2206], ["Si", 0.8333, 0.6667, 0.2206], ["Si", 0.8333, 0.1667, 0.2206], ["C", 0.1667, 0.6667, 0.2345], ["C", 0.3333, 0.0, 0.2345], ["C", 0.1667, 0.1667, 0.2345], ["C", 0.3333, 0.5, 0.2345], ["C", 0.5, 0.8333, 0.2345], ["C", 0.5, 0.3333, 0.2345], ["C", 0.6667, 0.6667, 0.2345], ["C", 0.8333, 0.0, 0.2345], ["C", 0.6667, 0.1667, 0.2345], ["C", 0.8333, 0.5, 0.2345], ["C", 0.0, 0.8333, 0.2345], ["C", 0.0, 0.3333, 0.2345], ["H", 0.1667, 0.6667, 0.2579], ["H", 0.3333, 0.0, 0.2579], ["H", 0.1667, 0.1667, 0.2579], ["H", 0.3333, 0.5, 0.2579], ["H", 0.5, 0.8333, 0.2579], ["H", 0.5, 0.3333, 0.2579], ["H", 0.6667, 0.6667, 0.2579], ["H", 0.8333, 0.0, 0.2579], ["H", 0.6667, 0.1667, 0.2579], ["H", 0.8333, 0.5, 0.2579], ["H", 0.0, 0.8333, 0.2579], ["H", 0.0, 0.3333, 0.2579], ["O", 0.6604, 0.8514, 0.634], ["O", 0.0907, 0.9177, 0.6841], ["O", 0.0968, 0.618, 0.8278], ["O", 0.0228, 0.5068, 0.6382], ["O", 0.3028, 0.0233, 0.9204], ["O", 0.8545, 0.4571, 0.9115], ["La", 0.6329, 0.3176, 0.7366], ["Al", 0.4617, 0.1331, 0.9454], ["O", 0.388, 0.365, 0.7338], ["O", 0.7455, 0.1678, 0.909], ["O", 0.835, 0.6765, 0.638], ["O", 0.8301, 0.6844, 0.9637], ["Al", 0.0384, 0.1927, 0.9457], ["O", 0.1957, 0.9257, 0.8213], ["O", 0.1729, 0.3299, 0.9669], ["O", 0.168, 0.4336, 0.6907], ["O", 0.7543, 0.6451, 0.8847], ["Al", 0.3323, 0.1921, 0.8997], ["O", 0.6013, 0.9213, 0.7833], ["La", 0.8055, 0.1872, 0.7901], ["La", 0.3661, 0.9455, 0.6785], ["O", 0.0195, 0.6442, 0.7286], ["O", 0.5065, 0.9809, 0.8799], ["Al", 0.7597, 0.5465, 0.7897], ["La", 0.3101, 0.771, 0.8631], ["Al", 0.9024, 0.8274, 0.8886], ["O", 0.5123, 0.6566, 0.7143], ["La", 0.9142, 0.2245, 0.6918], ["O", 0.4887, 0.4922, 0.6386], ["O", 0.9717, 0.9683, 0.8608], ["Al", 0.1279, 0.9537, 0.8542], ["O", 0.4974, 0.5033, 0.9629], ["O", 0.6049, 0.997, 0.6851], ["O", 0.8262, 0.9616, 0.6905], ["O", 0.4271, 0.3918, 0.8977], ["O", 0.6439, 0.2772, 0.8556], ["O", 0.9278, 0.2928, 0.8353], ["O", 0.7473, 0.3743, 0.7843], ["O", 0.0451, 0.2633, 0.7782], ["La", 0.069, 0.6766, 0.9298], ["La", 0.5223, 0.5646, 0.8572], ["Al", 0.1231, 0.7565, 0.8036], ["O", 0.1028, 0.1545, 0.7111], ["O", 0.9692, 0.4672, 0.9632], ["La", 0.2291, 0.6161, 0.7278], ["O", 0.4148, 0.6823, 0.8273], ["Al", 0.9987, 0.7725, 0.7488], ["O", 0.4992, 0.007, 0.9632], ["O", 0.4813, 0.2056, 0.6905], ["O", 0.6607, 0.3283, 0.6361], ["O", 0.2075, 0.3893, 0.8629], ["Al", 0.4445, 0.759, 0.7921], ["La", 0.5869, 0.8985, 0.9222], ["O", 0.3274, 0.1563, 0.9661], ["La", 0.8673, 0.5074, 0.8565], ["Al", 0.1227, 0.9746, 0.6478], ["O", 0.1956, 0.6248, 0.8996], ["Al", 0.1892, 0.5323, 0.6562], ["O", 0.9496, 0.6935, 0.7852], ["O", 0.2035, 0.6839, 0.6815], ["O", 0.0521, 0.7847, 0.8736], ["O", 0.9978, 0.8574, 0.9239], ["O", 0.478, 0.6913, 0.8924], ["La", 0.9581, 0.6254, 0.6769], ["O", 0.1745, 0.36, 0.638], ["Al", 0.8666, 0.3183, 0.9334], ["O", 0.6507, 0.5473, 0.7607], ["La", 0.2, 0.1826, 0.7617], ["O", 0.6962, 0.8427, 0.9649], ["La", 0.6491, 0.6864, 0.67], ["O", 0.637, 0.3015, 0.9633], ["O", 0.1685, 0.9287, 0.756], ["O", 0.9009, 0.8473, 0.734], ["La", 0.6439, 0.914, 0.7306], ["O", 0.6996, 0.542, 0.8254], ["Al", 0.8513, 0.8509, 0.9462], ["O", 0.9895, 0.0022, 0.6343], ["O", 0.157, 0.1575, 0.9207], ["O", 0.8037, 0.901, 0.9119], ["O", 0.2852, 0.118, 0.8642], ["O", 0.5051, 0.9988, 0.6339], ["La", 0.3212, 0.3206, 0.6812], ["O", 0.7694, 0.1684, 0.7383], ["Al", 0.6109, 0.1674, 0.8861], ["La", 0.6485, 0.4844, 0.927], ["O", 0.3271, 0.3087, 0.8055], ["O", 0.2889, 0.7891, 0.784], ["O", 0.8616, 0.1743, 0.963], ["O", 0.0025, 0.0157, 0.9655], ["O", 0.4479, 0.1263, 0.7701], ["Al", 0.1595, 0.0062, 0.9424], ["O", 0.023, 0.3106, 0.92], ["O", 0.3912, 0.8796, 0.7291], ["O", 0.3392, 0.6642, 0.6359], ["O", 0.328, 0.6694, 0.9611], ["O", 0.2929, 0.1355, 0.6385], ["La", 0.4502, 0.2054, 0.8208], ["O", 0.1602, 0.8643, 0.9664], ["O", 0.4029, 0.6117, 0.768], ["O", 0.1594, 0.8398, 0.6351], ["O", 0.8185, 0.1561, 0.6372], ["Al", 0.4979, 0.5468, 0.7454], ["La", 0.178, 0.4336, 0.8163], ["Al", 0.3395, 0.9447, 0.7597], ["O", 0.8001, 0.3593, 0.691], ["Al", 0.9818, 0.9685, 0.7049], ["O", 0.6587, 0.495, 0.6899], ["La", 0.292, 0.4918, 0.9217], ["Al", 0.66, 0.002, 0.6495], ["O", 0.5274, 0.232, 0.9116], ["La", 0.9831, 0.1921, 0.8743], ["Al", 0.6429, 0.3381, 0.6727]]}, "structure_after_r2scan": {"lattice_angstrom": [[9.228, 5.328, 0.0], [-9.228, 5.328, 0.0], [0.0, 0.0, 45.647]], "sites_fractional": [["Si", 0.0025, 0.5, 0.6016], ["Si", 0.1657, 0.8306, 0.5989], ["Si", 0.9948, 0.0006, 0.5988], ["Si", 0.168, 0.3369, 0.6018], ["Si", 0.3363, 0.6667, 0.6], ["Si", 0.3266, 0.1622, 0.6016], ["Si", 0.4958, 0.4968, 0.6023], ["Si", 0.6646, 0.834, 0.5977], ["Si", 0.4977, 0.9998, 0.5978], ["Si", 0.6653, 0.3319, 0.6007], ["Si", 0.8349, 0.6681, 0.6016], ["Si", 0.8327, 0.1673, 0.6002], ["C", 0.1671, 0.6654, 0.5866], ["C", 0.3311, 1.0, 0.5863], ["C", 0.1651, 0.1687, 0.5871], ["C", 0.3338, 0.4994, 0.5865], ["C", 0.4981, 0.8331, 0.5851], ["C", 0.4961, 0.3301, 0.5882], ["C", 0.6652, 0.6647, 0.5878], ["C", 0.8312, 0.0012, 0.5854], ["C", 0.6667, 0.1674, 0.586], ["C", 0.8346, 0.5003, 0.588], ["C", 0.999, 0.8335, 0.5861], ["C", 0.9997, 0.3332, 0.5876], ["Si", 0.1664, 0.666, 0.5453], ["Si", 0.3329, 0.0004, 0.545], ["Si", 0.167, 0.1678, 0.5455], ["Si", 0.3335, 0.4995, 0.5455], ["Si", 0.4992, 0.8327, 0.5445], ["Si", 0.4985, 0.3323, 0.546], ["Si", 0.6661, 0.6656, 0.5457], ["Si", 0.8332, 0.0006, 0.5446], ["Si", 0.6671, 0.1671, 0.545], ["Si", 0.834, 0.5002, 0.5459], ["Si", 0.9994, 0.8329, 0.5451], ["Si", 0.9999, 0.3332, 0.5457], ["C", 0.1667, 0.5, 0.5315], ["C", 0.3333, 0.8333, 0.5315], ["C", 0.1667, 1.0, 0.5315], ["C", 0.3333, 0.3333, 0.5315], ["C", 0.5, 0.6667, 0.5315], ["C", 0.5, 0.1667, 0.5315], ["C", 0.6667, 0.5, 0.5315], ["C", 0.8333, 0.8333, 0.5315], ["C", 0.6667, 1.0, 0.5315], ["C", 0.8333, 0.3333, 0.5315], ["C", 0.0, 0.6667, 0.5315], ["C", 0.0, 0.1667, 0.5315], ["Si", 0.1667, 0.5, 0.49], ["Si", 0.3333, 0.8333, 0.49], ["Si", 0.1667, 1.0, 0.49], ["Si", 0.3333, 0.3333, 0.49], ["Si", 0.5, 0.6667, 0.49], ["Si", 0.5, 0.1667, 0.49], ["Si", 0.6667, 0.5, 0.49], ["Si", 0.8333, 0.8333, 0.49], ["Si", 0.6667, 1.0, 0.49], ["Si", 0.8333, 0.3333, 0.49], ["Si", 0.0, 0.6667, 0.49], ["Si", 0.0, 0.1667, 0.49], ["C", 0.1667, 0.6667, 0.4762], ["C", 0.3333, 0.0, 0.4762], ["C", 0.1667, 0.1667, 0.4762], ["C", 0.3333, 0.5, 0.4762], ["C", 0.5, 0.8333, 0.4762], ["C", 0.5, 0.3333, 0.4762], ["C", 0.6667, 0.6667, 0.4762], ["C", 0.8333, 0.0, 0.4762], ["C", 0.6667, 0.1667, 0.4762], ["C", 0.8333, 0.5, 0.4762], ["C", 0.0, 0.8333, 0.4762], ["C", 0.0, 0.3333, 0.4762], ["Si", 0.1667, 0.6667, 0.4349], ["Si", 0.3333, 0.0, 0.4349], ["Si", 0.1667, 0.1667, 0.4349], ["Si", 0.3333, 0.5, 0.4349], ["Si", 0.5, 0.8333, 0.4349], ["Si", 0.5, 0.3333, 0.4349], ["Si", 0.6667, 0.6667, 0.4349], ["Si", 0.8333, 0.0, 0.4349], ["Si", 0.6667, 0.1667, 0.4349], ["Si", 0.8333, 0.5, 0.4349], ["Si", 0.0, 0.8333, 0.4349], ["Si", 0.0, 0.3333, 0.4349], ["C", 1.0, 0.5, 0.4212], ["C", 0.1667, 0.8333, 0.4212], ["C", 0.0, 0.0, 0.4212], ["C", 0.1667, 0.3333, 0.4212], ["C", 0.3333, 0.6667, 0.4212], ["C", 0.3333, 0.1667, 0.4212], ["C", 0.5, 0.5, 0.4212], ["C", 0.6667, 0.8333, 0.4212], ["C", 0.5, 1.0, 0.4212], ["C", 0.6667, 0.3333, 0.4212], ["C", 0.8333, 0.6667, 0.4212], ["C", 0.8333, 0.1667, 0.4212], ["Si", 1.0, 0.5, 0.3797], ["Si", 0.1667, 0.8333, 0.3797], ["Si", 0.0, 0.0, 0.3797], ["Si", 0.1667, 0.3333, 0.3797], ["Si", 0.3333, 0.6667, 0.3797], ["Si", 0.3333, 0.1667, 0.3797], ["Si", 0.5, 0.5, 0.3797], ["Si", 0.6667, 0.8333, 0.3797], ["Si", 0.5, 1.0, 0.3797], ["Si", 0.6667, 0.3333, 0.3797], ["Si", 0.8333, 0.6667, 0.3797], ["Si", 0.8333, 0.1667, 0.3797], ["C", 0.1667, 0.6667, 0.3659], ["C", 0.3333, 0.0, 0.3659], ["C", 0.1667, 0.1667, 0.3659], ["C", 0.3333, 0.5, 0.3659], ["C", 0.5, 0.8333, 0.3659], ["C", 0.5, 0.3333, 0.3659], ["C", 0.6667, 0.6667, 0.3659], ["C", 0.8333, 0.0, 0.3659], ["C", 0.6667, 0.1667, 0.3659], ["C", 0.8333, 0.5, 0.3659], ["C", 0.0, 0.8333, 0.3659], ["C", 0.0, 0.3333, 0.3659], ["H", 0.1667, 0.6667, 0.3425], ["H", 0.3333, 0.0, 0.3425], ["H", 0.1667, 0.1667, 0.3425], ["H", 0.3333, 0.5, 0.3425], ["H", 0.5, 0.8333, 0.3425], ["H", 0.5, 0.3333, 0.3425], ["H", 0.6667, 0.6667, 0.3425], ["H", 0.8333, 0.0, 0.3425], ["H", 0.6667, 0.1667, 0.3425], ["H", 0.8333, 0.5, 0.3425], ["H", 0.0, 0.8333, 0.3425], ["H", 0.0, 0.3333, 0.3425], ["Si", 0.9948, 0.492, 0.9985], ["Si", 0.1676, 0.8378, 0.0013], ["Si", 0.002, 0.0028, 0.0032], ["Si", 0.1711, 0.3359, 0.0021], ["Si", 0.3325, 0.6667, 0.9971], ["Si", 0.3343, 0.1662, 0.002], ["Si", 0.4995, 0.5006, 0.9985], ["Si", 0.671, 0.8328, 0.0003], ["Si", 0.502, 0.9984, 0.9996], ["Si", 0.6611, 0.3267, 0.9994], ["Si", 0.8317, 0.6667, 0.0001], ["Si", 0.84, 0.1681, 0.9992], ["C", 0.1637, 0.665, 0.0117], ["C", 0.3371, 0.0003, 0.0148], ["C", 0.1686, 0.167, 0.0151], ["C", 0.3358, 0.5035, 0.0135], ["C", 0.5014, 0.8319, 0.0122], ["C", 0.4999, 0.3341, 0.0138], ["C", 0.6662, 0.6653, 0.0139], ["C", 0.8347, 0.0014, 0.0143], ["C", 0.6703, 0.1653, 0.0129], ["C", 0.8302, 0.4973, 0.0122], ["C", 0.9984, 0.8335, 0.0146], ["C", 0.0017, 0.3331, 0.0143], ["Si", 0.166, 0.6657, 0.0542], ["Si", 0.3345, 0.9999, 0.0556], ["Si", 0.1671, 0.1667, 0.056], ["Si", 0.3342, 0.5013, 0.0548], ["Si", 0.4999, 0.8326, 0.0544], ["Si", 0.5002, 0.3339, 0.055], ["Si", 0.666, 0.6659, 0.055], ["Si", 0.8332, 0.0005, 0.0555], ["Si", 0.6676, 0.1663, 0.0547], ["Si", 0.8324, 0.4993, 0.0545], ["Si", 0.9991, 0.833, 0.0557], ["Si", 0.9999, 0.3335, 0.0553], ["C", 0.1667, 0.5, 0.0688], ["C", 0.3333, 0.8333, 0.0688], ["C", 0.1667, 1.0, 0.0688], ["C", 0.3333, 0.3333, 0.0688], ["C", 0.5, 0.6667, 0.0688], ["C", 0.5, 0.1667, 0.0688], ["C", 0.6667, 0.5, 0.0688], ["C", 0.8333, 0.8333, 0.0688], ["C", 0.6667, 1.0, 0.0688], ["C", 0.8333, 0.3333, 0.0688], ["C", 0.0, 0.6667, 0.0688], ["C", 0.0, 0.1667, 0.0688], ["Si", 0.1667, 0.5, 0.1103], ["Si", 0.3333, 0.8333, 0.1103], ["Si", 0.1667, 1.0, 0.1103], ["Si", 0.3333, 0.3333, 0.1103], ["Si", 0.5, 0.6667, 0.1103], ["Si", 0.5, 0.1667, 0.1103], ["Si", 0.6667, 0.5, 0.1103], ["Si", 0.8333, 0.8333, 0.1103], ["Si", 0.6667, 1.0, 0.1103], ["Si", 0.8333, 0.3333, 0.1103], ["Si", 0.0, 0.6667, 0.1103], ["Si", 0.0, 0.1667, 0.1103], ["C", 0.1667, 0.6667, 0.1241], ["C", 0.3333, 0.0, 0.1241], ["C", 0.1667, 0.1667, 0.1241], ["C", 0.3333, 0.5, 0.1241], ["C", 0.5, 0.8333, 0.1241], ["C", 0.5, 0.3333, 0.1241], ["C", 0.6667, 0.6667, 0.1241], ["C", 0.8333, 0.0, 0.1241], ["C", 0.6667, 0.1667, 0.1241], ["C", 0.8333, 0.5, 0.1241], ["C", 0.0, 0.8333, 0.1241], ["C", 0.0, 0.3333, 0.1241], ["Si", 0.1667, 0.6667, 0.1655], ["Si", 0.3333, 0.0, 0.1655], ["Si", 0.1667, 0.1667, 0.1655], ["Si", 0.3333, 0.5, 0.1655], ["Si", 0.5, 0.8333, 0.1655], ["Si", 0.5, 0.3333, 0.1655], ["Si", 0.6667, 0.6667, 0.1655], ["Si", 0.8333, 0.0, 0.1655], ["Si", 0.6667, 0.1667, 0.1655], ["Si", 0.8333, 0.5, 0.1655], ["Si", 0.0, 0.8333, 0.1655], ["Si", 0.0, 0.3333, 0.1655], ["C", 1.0, 0.5, 0.1792], ["C", 0.1667, 0.8333, 0.1792], ["C", 0.0, 0.0, 0.1792], ["C", 0.1667, 0.3333, 0.1792], ["C", 0.3333, 0.6667, 0.1792], ["C", 0.3333, 0.1667, 0.1792], ["C", 0.5, 0.5, 0.1792], ["C", 0.6667, 0.8333, 0.1792], ["C", 0.5, 1.0, 0.1792], ["C", 0.6667, 0.3333, 0.1792], ["C", 0.8333, 0.6667, 0.1792], ["C", 0.8333, 0.1667, 0.1792], ["Si", 1.0, 0.5, 0.2206], ["Si", 0.1667, 0.8333, 0.2206], ["Si", 0.0, 0.0, 0.2206], ["Si", 0.1667, 0.3333, 0.2206], ["Si", 0.3333, 0.6667, 0.2206], ["Si", 0.3333, 0.1667, 0.2206], ["Si", 0.5, 0.5, 0.2206], ["Si", 0.6667, 0.8333, 0.2206], ["Si", 0.5, 1.0, 0.2206], ["Si", 0.6667, 0.3333, 0.2206], ["Si", 0.8333, 0.6667, 0.2206], ["Si", 0.8333, 0.1667, 0.2206], ["C", 0.1667, 0.6667, 0.2345], ["C", 0.3333, 0.0, 0.2345], ["C", 0.1667, 0.1667, 0.2345], ["C", 0.3333, 0.5, 0.2345], ["C", 0.5, 0.8333, 0.2345], ["C", 0.5, 0.3333, 0.2345], ["C", 0.6667, 0.6667, 0.2345], ["C", 0.8333, 0.0, 0.2345], ["C", 0.6667, 0.1667, 0.2345], ["C", 0.8333, 0.5, 0.2345], ["C", 0.0, 0.8333, 0.2345], ["C", 0.0, 0.3333, 0.2345], ["H", 0.1667, 0.6667, 0.2579], ["H", 0.3333, 0.0, 0.2579], ["H", 0.1667, 0.1667, 0.2579], ["H", 0.3333, 0.5, 0.2579], ["H", 0.5, 0.8333, 0.2579], ["H", 0.5, 0.3333, 0.2579], ["H", 0.6667, 0.6667, 0.2579], ["H", 0.8333, 0.0, 0.2579], ["H", 0.6667, 0.1667, 0.2579], ["H", 0.8333, 0.5, 0.2579], ["H", 0.0, 0.8333, 0.2579], ["H", 0.0, 0.3333, 0.2579], ["O", 0.6611, 0.8496, 0.6336], ["O", 0.0938, 0.9063, 0.6842], ["O", 0.1085, 0.6073, 0.8275], ["O", 0.0257, 0.5056, 0.638], ["O", 0.309, 0.0212, 0.9206], ["O", 0.8625, 0.4532, 0.9109], ["La", 0.6452, 0.3154, 0.7365], ["Al", 0.4678, 0.1321, 0.9457], ["O", 0.4067, 0.3603, 0.7331], ["O", 0.7458, 0.1613, 0.9099], ["O", 0.8413, 0.6744, 0.6375], ["O", 0.8335, 0.6818, 0.9637], ["Al", 0.0423, 0.1892, 0.945], ["O", 0.221, 0.9161, 0.8247], ["O", 0.1737, 0.3263, 0.9667], ["O", 0.1761, 0.432, 0.6904], ["O", 0.7644, 0.6379, 0.8844], ["Al", 0.3425, 0.1901, 0.9004], ["O", 0.6195, 0.9211, 0.7817], ["La", 0.829, 0.1897, 0.7871], ["La", 0.3697, 0.9394, 0.6789], ["O", 0.0301, 0.6519, 0.729], ["O", 0.5078, 0.9763, 0.8791], ["Al", 0.7789, 0.546, 0.789], ["La", 0.3227, 0.7523, 0.8632], ["Al", 0.9086, 0.8213, 0.8892], ["O", 0.5259, 0.6484, 0.7129], ["La", 0.9242, 0.2167, 0.6895], ["O", 0.4911, 0.4915, 0.6383], ["O", 0.9849, 0.9571, 0.8611], ["Al", 0.1426, 0.9431, 0.8563], ["O", 0.5015, 0.5025, 0.9628], ["O", 0.612, 0.9897, 0.6845], ["O", 0.8332, 0.9435, 0.6913], ["O", 0.4359, 0.3888, 0.8993], ["O", 0.6552, 0.2711, 0.8547], ["O", 0.9653, 0.2654, 0.8306], ["O", 0.7761, 0.38, 0.7819], ["O", 0.0766, 0.2918, 0.7708], ["La", 0.0802, 0.6756, 0.93], ["La", 0.5305, 0.5581, 0.8577], ["Al", 0.1428, 0.7525, 0.8045], ["O", 0.1186, 0.1535, 0.707], ["O", 0.9733, 0.4654, 0.9628], ["La", 0.231, 0.6072, 0.7283], ["O", 0.4407, 0.6815, 0.8262], ["Al", 0.0211, 0.7826, 0.7509], ["O", 0.5023, 0.0042, 0.9633], ["O", 0.491, 0.2019, 0.6901], ["O", 0.6652, 0.3266, 0.6358], ["O", 0.2484, 0.4092, 0.8597], ["Al", 0.4673, 0.7581, 0.7914], ["La", 0.5971, 0.9012, 0.9219], ["O", 0.3303, 0.1536, 0.9659], ["La", 0.8766, 0.5115, 0.8571], ["Al", 0.1255, 0.9715, 0.6481], ["O", 0.2041, 0.6164, 0.9009], ["Al", 0.1927, 0.5303, 0.656], ["O", 0.9696, 0.6969, 0.7865], ["O", 0.2067, 0.6779, 0.6818], ["O", 0.0621, 0.7731, 0.8751], ["O", 0.0049, 0.8553, 0.924], ["O", 0.4885, 0.6897, 0.8928], ["La", 0.962, 0.6213, 0.6772], ["O", 0.1754, 0.3575, 0.6377], ["Al", 0.8762, 0.3146, 0.9321], ["O", 0.6703, 0.548, 0.7597], ["La", 0.2074, 0.1781, 0.7587], ["O", 0.7009, 0.842, 0.9648], ["La", 0.6617, 0.6873, 0.6686], ["O", 0.6356, 0.299, 0.9636], ["O", 0.1945, 0.9309, 0.7589], ["O", 0.9393, 0.8799, 0.7392], ["La", 0.6531, 0.9062, 0.7299], ["O", 0.7127, 0.5365, 0.8245], ["Al", 0.8557, 0.8474, 0.9463], ["O", 0.9921, 0.9985, 0.6345], ["O", 0.1643, 0.1553, 0.9206], ["O", 0.8057, 0.8889, 0.9117], ["O", 0.2869, 0.1203, 0.8648], ["O", 0.5049, 0.9976, 0.6337], ["La", 0.3363, 0.3259, 0.6799], ["O", 0.7888, 0.1597, 0.7359], ["Al", 0.6174, 0.1625, 0.8857], ["La", 0.6577, 0.4811, 0.9276], ["O", 0.3287, 0.2885, 0.8031], ["O", 0.3076, 0.783, 0.7847], ["O", 0.8679, 0.1742, 0.9627], ["O", 0.0065, 0.0133, 0.9653], ["O", 0.4792, 0.1209, 0.7709], ["Al", 0.1656, 0.0041, 0.9427], ["O", 0.0295, 0.3038, 0.9182], ["O", 0.4002, 0.8714, 0.7288], ["O", 0.3402, 0.6634, 0.6355], ["O", 0.3291, 0.668, 0.9614], ["O", 0.294, 0.1342, 0.6384], ["La", 0.4532, 0.1903, 0.821], ["O", 0.1638, 0.8622, 0.9664], ["O", 0.4216, 0.6104, 0.767], ["O", 0.164, 0.8392, 0.635], ["O", 0.8186, 0.1519, 0.6367], ["Al", 0.5142, 0.5429, 0.7444], ["La", 0.2037, 0.4363, 0.8121], ["Al", 0.3628, 0.9407, 0.7607], ["O", 0.8103, 0.3535, 0.6905], ["Al", 0.9946, 0.9661, 0.7055], ["O", 0.6749, 0.4949, 0.6888], ["La", 0.3064, 0.4927, 0.9244], ["Al", 0.6585, 0.9989, 0.6485], ["O", 0.5341, 0.2278, 0.9113], ["La", 0.0362, 0.1999, 0.8717], ["Al", 0.6532, 0.3336, 0.6725]]}, "definitions": "The barrier for holes is the channel's valence edge less the insulator's, and that for electrons is the insulator's conduction edge less the channel's. By our own rule, the glass's valence edge passes over one filled level for every 20 anions, which in oxides usually puts it 0.2 to 0.7 eV under the highest, and with nitrogen can put it further. Its conduction edge passes over up to as many empty levels that are spread over fewer than ten atoms.", "notes_on_the_results": {"known_limit": "Against 12 measured cases on GaN and SiC, ten of this method's conduction edges were within about 0.8 eV, as often high as low. MgO's was about 3 eV too low, and that of an oxide of Al and Ti 1.5 eV too high. So a change in the barrier for electrons between insulators was no better than predicting none. "}, "run_times": ["r²SCAN and HSE06 on the channel's crystal (8 atoms): 8 s on 16 vCPUs (Intel Xeon).", "melt, quench and vibrations of the glass with PET-MAD, 6 runs (105 atoms): 854 to 948 s each on 4 vCPUs (Intel Xeon).", "r²SCAN relaxation of the glass in the DFT code, 6 runs (105 atoms): 147 to 746 s each on 16 vCPUs (AMD EPYC, Intel Xeon).", "levels of the glass in the DFT code, once with HSE06 and twice with dielectric-dependent PBE0, 6 runs (105 atoms): 318 to 396 s each on 16 vCPUs (AMD EPYC, Intel Xeon).", "melt and quench of the insulator on the channel with PET-MAD, 10 runs (280 atoms): 1,073 to 2,052 s each on 16 vCPUs (AMD EPYC, Intel Xeon).", "r²SCAN relaxation of the stack in the DFT code, 10 runs (376 atoms): 181 to 873 s each on 16 vCPUs (AMD EPYC, Intel Xeon)."]}